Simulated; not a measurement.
{"formula": "VOF3", "space_group": "P1", "property": "effective masses", "method": {"name": "r²SCAN+rVV10 without spin–orbit coupling or phonons, as the bare bands' conductivity masses, averaged over each edge's carriers at 300 K", "program": "The DFT code and BoltzTraP2 26.3.1"}, "notes": ["A carrier's mass is the harmonic mean over directions.", "The distance to the next band is the least at one k-point, among the states within 0.1 eV of the edge.", "A density-of-states mass gives the effective density of states at 300 K, and can lie under the conductivity mass where a band isn't parabolic.", "Values are capped at 50 mₑ. A heavier mass is only rough, and the interpolation's noise can make it far too light.", "Coordinates of k are in the reciprocal axes of the conventional cell.", "The remaining notes are on the crystal's structure and ground state.", "In our tests on thirteen oxides of pentavalent V, the gap in r²SCAN was from 13% narrower than the measured one to 30% wider, and more often wider."], "caution": "Some of these results are doubtful; see the notes after them.", "structure": {"cell": {"a": 5.564, "b": 4.798, "c": 9.208, "alpha": 79.87, "beta": 87.47, "gamma": 88.36}, "sites": [["V", "1a", 0, 0, 0], ["V", "1a", 0.0163, 0.5058, 0.5045], ["V", "1a", 0.4448, 0.7501, 0.752], ["V", "1a", 0.5152, 0.2526, 0.2513], ["O", "1a", 0.2005, 0.0944, 0.0936], ["O", "1a", 0.2178, 0.6027, 0.6022], ["O", "1a", 0.2254, 0.8507, 0.8512], ["O", "1a", 0.7237, 0.3443, 0.3402], ["F", "1a", -0.0426, 0.6428, 0.0694], ["F", "1a", -0.012, 0.1448, 0.5681], ["F", "1a", 0.2472, 0.3535, 0.3558], ["F", "1a", 0.4779, 0.8943, 0.3208], ["F", "1a", 0.4673, 0.3877, 0.814], ["F", "1a", 0.4686, 0.5342, 0.1072], ["F", "1a", 0.4738, 1.0259, 0.6034], ["F", "1a", 0.721, 0.1006, 0.0982], ["F", "1a", 0.747, 0.5954, 0.5942], ["F", "1a", 0.6951, 0.8361, 0.8411], ["F", "1a", 0.9568, 0.2818, 0.8554], ["F", "1a", 0.9906, 0.7812, 0.3559]], "relaxed_in": "r²SCAN+rVV10", "starting_structure": "a calculated one from the Materials Project"}, "values": {"electron_mass_mₑ": 29, "electron_masses_by_direction_mₑ": {"at 20° from [1−1−1]": 16, "at 32° from [11−1]": 32, "at 11° from [101]": "over 50"}, "electron_mass_within_layers_mₑ": 27, "electron_density_of_states_mass_mₑ": 16, "effective_density_of_conduction_states_at_300_K_per_cm3": 1.7e+21, "conduction_bottom_at": "zone-boundary point k = (0.5, 0.5, 0)", "distance_to_the_next_conduction_band_eV": 0.02, "hole_mass_mₑ": 12, "hole_masses_by_direction_mₑ": {"at 15° from [110]": 5.7, "at 21° from [01−1]": 18, "at 18° from [1−1−1]": 44}, "hole_mass_within_layers_mₑ": 11, "hole_density_of_states_mass_mₑ": 10, "effective_density_of_valence_states_at_300_K_per_cm3": 8.4e+20, "valence_top_at": "zone-boundary point k = (0.5, 0.5, 0)", "distance_to_the_next_valence_band_eV": 0.17}, "ground_state": {"method": "r²SCAN+rVV10", "program": "dft", "energy_above_hull_meV_per_atom": 16, "magnetic_order": "none"}, "notes_on_the_results": {"notes": ["Electrons, whose edge lies at the zone-boundary point k = (0.5, 0.5, 0): 16.1 mₑ at 20° from [1−1−1], 32.3 at 32° from [11−1] and 94 at 11° from [101], with a harmonic mean of 28.9. Within the layers the mass runs from 16.9 mₑ at 14° from [1−1−1] to 71 at 23° from [111], with a harmonic mean of 27.3, or 25.2 with the heavier counted as 50. Their density-of-states mass, with all bands and valleys, is 16.5 mₑ. At the edge's own wavevector, the next band lies 0.15 eV higher. Among the states within 0.1 eV of the edge, that vertical distance falls to about 0.02 eV.", "The remaining notes are on the crystal's structure and ground state.", "The crystal's relaxation moved far from the starting structure.", "The crystal lies 16 meV per atom above another structure of this formula, one from our own calculations in space group P2_1/c."], "on_the_method": {"known_error": "We have no test on bands as narrow as its electrons' and holes', whose masses depend strongly on the functional, and whose real carriers often hop as small polarons."}}, "run_times": {"this_property": ["r²SCAN+rVV10 single point with band energies, 4 runs (20 atoms, 40 k-points): from 27 s (bands at 294 k-points) to 71 s (bands at 320 k-points) on 16 vCPUs (Intel Xeon), summing to 3.0 min.", "BoltzTraP2, band interpolation and Boltzmann transport (20 atoms, 10 bands, 388 irreducible k-points): 6 s on 4 vCPUs (Intel Xeon).", "Together these used 49 vCPU-minutes."]}}